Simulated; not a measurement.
{"formula": "SrTa2V2O11", "space_group": "Cm", "property": "Raman spectrum", "method": {"name": "harmonic modes at Γ, from force constants, Born charges and Raman tensors by perturbation theory in r²SCAN, with Placzek's formula for a powder's areas at 532 nm and 300 K, off resonance", "program": "The DFT code, with our own scripts for the modes, their symmetries and their areas", "known_error": "In our tests on 40 insulators, half of 110 measured Raman lines were met within 1.4%, and nine in ten within 7%; none of those crystals had an imaginary mode at Γ."}, "notes": ["Strongest means of largest area. Widths aren't calculated, and a narrow line may stand taller.", "A mode whose frequency is imaginary or zero has no Raman strength.", "Only a few kinds of bond are examined in naming a mode's motion, so it may also stretch others.", "A negative frequency is an imaginary one.", "The values leave out spin–orbit coupling.", "The remaining notes are on the crystal's structure and ground state.", "In our tests on thirteen oxides of pentavalent V, the gap in r²SCAN was from 13% narrower than the measured one to 30% wider, and more often wider."], "caution": "Some of these results are doubtful; see the notes after them.", "values": {"lines_allowed_by_symmetry": 45, "strongest_line_cm-1": null, "strongest_line_percent_of_area": null, "strongest_line_efficiency_1e-9_per_cm_per_sr": null, "total_efficiency_1e-9_per_cm_per_sr": null, "lines": [{"frequency_cm-1": -39, "symmetry": "A″", "area_percent_of_strongest": null, "kinetic_energy_and_motion": "Sr 46%, O 46%"}, {"frequency_cm-1": 52, "symmetry": "A″", "area_percent_of_strongest": null, "kinetic_energy_and_motion": "O 91%"}, {"frequency_cm-1": 82, "symmetry": "A′", "area_percent_of_strongest": null, "kinetic_energy_and_motion": "O 50%, Sr 21%, Ta 16%"}, {"frequency_cm-1": 93, "symmetry": "A′", "area_percent_of_strongest": null, "kinetic_energy_and_motion": "Sr 41%, Ta 29%, O 25%"}, {"frequency_cm-1": 96, "symmetry": "A″", "area_percent_of_strongest": null, "kinetic_energy_and_motion": "O 55%, Sr 30%"}, {"frequency_cm-1": 123, "symmetry": "A′", "area_percent_of_strongest": null, "kinetic_energy_and_motion": "O 55%, V 22%"}, {"frequency_cm-1": 126, "symmetry": "A″", "area_percent_of_strongest": null, "kinetic_energy_and_motion": "O 80%; turns VO₄ groups"}, {"frequency_cm-1": 128, "symmetry": "A″", "area_percent_of_strongest": null, "kinetic_energy_and_motion": "O 78%; turns VO₄ groups"}, {"frequency_cm-1": 153, "symmetry": "A″", "area_percent_of_strongest": null, "kinetic_energy_and_motion": "O 89%"}, {"frequency_cm-1": 158, "symmetry": "A″", "area_percent_of_strongest": null, "kinetic_energy_and_motion": "O 72%, Ta 17%"}, {"frequency_cm-1": 161, "symmetry": "A′", "area_percent_of_strongest": null, "kinetic_energy_and_motion": "Sr 51%, O 25%"}, {"frequency_cm-1": 162, "symmetry": "A′", "area_percent_of_strongest": null, "kinetic_energy_and_motion": "Sr 38%, O 36%, Ta 16%"}, {"frequency_cm-1": 183, "symmetry": "A″", "area_percent_of_strongest": null, "kinetic_energy_and_motion": "O 89%"}, {"frequency_cm-1": 190, "symmetry": "A′", "area_percent_of_strongest": null, "kinetic_energy_and_motion": "O 78%, Ta 16%"}, {"frequency_cm-1": 205, "symmetry": "A″", "area_percent_of_strongest": null, "kinetic_energy_and_motion": "O 89%; turns VO₄ groups"}, {"frequency_cm-1": 207, "symmetry": "A′", "area_percent_of_strongest": null, "kinetic_energy_and_motion": "O 42%, Ta 36%, V 17%"}, {"frequency_cm-1": 221, "symmetry": "A′", "area_percent_of_strongest": null, "kinetic_energy_and_motion": "O 51%, V 27%, Ta 20%"}, {"frequency_cm-1": 232, "symmetry": "A′", "area_percent_of_strongest": null, "kinetic_energy_and_motion": "O 42%, Ta 39%, V 18%"}, {"frequency_cm-1": 237, "symmetry": "A′", "area_percent_of_strongest": null, "kinetic_energy_and_motion": "O 59%, V 20%, Ta 19%"}, {"frequency_cm-1": 237, "symmetry": "A″", "area_percent_of_strongest": null, "kinetic_energy_and_motion": "Ta 63%, O 35%"}, {"frequency_cm-1": 280, "symmetry": "A′", "area_percent_of_strongest": null, "kinetic_energy_and_motion": "Ta 53%, O 29%, V 19%"}, {"frequency_cm-1": 292, "symmetry": "A′", "area_percent_of_strongest": null, "kinetic_energy_and_motion": "O 88%"}, {"frequency_cm-1": 293, "symmetry": "A″", "area_percent_of_strongest": null, "kinetic_energy_and_motion": "O 83%"}, {"frequency_cm-1": 350, "symmetry": "A′", "area_percent_of_strongest": null, "kinetic_energy_and_motion": "O 95%; bends VO₄ groups"}, {"frequency_cm-1": 350, "symmetry": "A″", "area_percent_of_strongest": null, "kinetic_energy_and_motion": "O 97%; bends VO₄ groups"}, {"frequency_cm-1": 354, "symmetry": "A′", "area_percent_of_strongest": null, "kinetic_energy_and_motion": "O 78%"}, {"frequency_cm-1": 386, "symmetry": "A′", "area_percent_of_strongest": null, "kinetic_energy_and_motion": "O 97%; bends VO₄ groups"}, {"frequency_cm-1": 387, "symmetry": "A″", "area_percent_of_strongest": null, "kinetic_energy_and_motion": "O 96%; bends VO₄ groups"}, {"frequency_cm-1": 411, "symmetry": "A′", "area_percent_of_strongest": null, "kinetic_energy_and_motion": "O 85%; bends VO₄ groups"}, {"frequency_cm-1": 416, "symmetry": "A′", "area_percent_of_strongest": null, "kinetic_energy_and_motion": "O 79%, V 18%; bends VO₄ groups"}, {"frequency_cm-1": 421, "symmetry": "A″", "area_percent_of_strongest": null, "kinetic_energy_and_motion": "O 69%, V 30%; bends VO₄ groups"}, {"frequency_cm-1": 432, "symmetry": "A″", "area_percent_of_strongest": null, "kinetic_energy_and_motion": "O 76%, V 24%; bends VO₄ groups"}, {"frequency_cm-1": 439, "symmetry": "A′", "area_percent_of_strongest": null, "kinetic_energy_and_motion": "O 82%; bends VO₄ groups"}, {"frequency_cm-1": 444, "symmetry": "A′", "area_percent_of_strongest": null, "kinetic_energy_and_motion": "O 87%; bends VO₄ groups"}, {"frequency_cm-1": 635, "symmetry": "A″", "area_percent_of_strongest": null, "kinetic_energy_and_motion": "O 91%; stretches Ta–O"}, {"frequency_cm-1": 640, "symmetry": "A′", "area_percent_of_strongest": null, "kinetic_energy_and_motion": "O 92%; stretches Ta–O"}, {"frequency_cm-1": 718, "symmetry": "A′", "area_percent_of_strongest": null, "kinetic_energy_and_motion": "O 69%, V 30%; stretches V–O antisymmetrically"}, {"frequency_cm-1": 719, "symmetry": "A″", "area_percent_of_strongest": null, "kinetic_energy_and_motion": "O 68%, V 31%; stretches V–O antisymmetrically"}, {"frequency_cm-1": 741, "symmetry": "A″", "area_percent_of_strongest": null, "kinetic_energy_and_motion": "O 71%, V 29%; stretches V–O antisymmetrically"}, {"frequency_cm-1": 742, "symmetry": "A′", "area_percent_of_strongest": null, "kinetic_energy_and_motion": "O 71%, V 28%; stretches V–O antisymmetrically"}, {"frequency_cm-1": 821, "symmetry": "A′", "area_percent_of_strongest": null, "kinetic_energy_and_motion": "O 86%; stretches V–O"}, {"frequency_cm-1": 945, "symmetry": "A′", "area_percent_of_strongest": null, "kinetic_energy_and_motion": "O 99%; stretches V–O symmetrically"}, {"frequency_cm-1": 966, "symmetry": "A′", "area_percent_of_strongest": null, "kinetic_energy_and_motion": "O 83%, V 16%; stretches V–O"}, {"frequency_cm-1": 974, "symmetry": "A′", "area_percent_of_strongest": null, "kinetic_energy_and_motion": "O 72%, V 28%; stretches V–O antisymmetrically"}, {"frequency_cm-1": 1040, "symmetry": "A′", "area_percent_of_strongest": null, "kinetic_energy_and_motion": "O 95%; stretches Ta–O"}], "optical_modes_by_where_symmetry_allows_them": {"Raman and infrared": "27A′ + 18A″"}, "mean_electronic_permittivity": 4.18}, "structure": {"cell": {"a": 9.527, "b": 5.549, "c": 9.514, "beta": 109.22}, "sites": [["Sr", "2a", 0, 0, 0], ["Ta", "2a", 0.0859, 0, 0.3893], ["Ta", "2a", 0.8267, 0, 0.6119], ["V", "2a", 0.3656, 0, 0.1852], ["V", "2a", 0.5732, 0, 0.8155], ["O", "2a", 0.2314, 0, 0.2703], ["O", "2a", 0.2725, 0, 1.0067], ["O", "2a", 0.5995, 0, -0.0059], ["O", "2a", 0.746, 0, 0.7883], ["O", "2a", 0.9286, 0, 0.4703], ["O", "4b", 0.1931, 0.2504, 0.5156], ["O", "4b", 0.4743, 0.2596, 0.2268], ["O", "4b", 0.4739, 0.2594, 0.7453]], "relaxed_in": "r²SCAN", "starting_structure": "a calculated one from the Open Quantum Materials Database"}, "ground_state": {"method": "r²SCAN", "program": "dft", "energy_above_hull_meV_per_atom": 0, "magnetic_order": "none"}, "notes_on_the_results": {"notes": ["By the unsettled areas, the line of largest area above 50 cm⁻¹, at 945 cm⁻¹ and of symmetry A′, has an efficiency of 140 × 10⁻⁹ per cm and steradian, and 12% of the area of all the transverse lines above 50 cm⁻¹. Together, they have 1199 × 10⁻⁹ per cm and steradian.", "The line at 350 cm⁻¹ is 66% as strong as the strongest, so the calculation's error could make them change places.", "No strongest line or area counts as a value, since the structure is unstable as calculated.", "In the vibration at 945 cm⁻¹, with the largest move of an atom taken as 0.1 Å, the first-order changes of length include +0.06 to +0.10 Å for V–O (1.63 to 1.75 Å long, and changing most at 1.72), −0.10 to 0.00 Å for Ta–O (1.90 to 2.06 Å long, and changing most at 2.06) and −0.03 to 0.00 Å for Sr–O (2.58 to 2.94 Å long, and changing most at 2.59).", "For the three strongest lines by the unsettled areas, the sites with at least 15% of the kinetic energy are: O8 (27%), O7 (24%) and O1 (18%) in the A′ line at 945 cm⁻¹; O8 (28%), O7 (23%), O4 (22%) and O1 (20%) in the A″ line at 350 cm⁻¹; V1 (19%) in the A′ line at 221 cm⁻¹. An element's sites are numbered in the structure's order.", "An imaginary frequency means that in r²SCAN the crystal would distort along that vibration. Moving the atoms along the vibration at 39i cm⁻¹ would lower the space group to P1.", "Polar modes are given at their transverse frequencies, with only the Raman area that is scattered within about 15 cm⁻¹ of those. Their longitudinal and oblique waves scatter at other frequencies, up to 1045 cm⁻¹, and are left out of the lines, the total and the shares.", "Its harmonic spectrum, by frozen waves, has a mode of 40i cm⁻¹ at Γ, so the crystal may distort at 0 K, and all of this is for the undistorted structure."]}, "run_times": {"this_property": ["r²SCAN DFPT Γ-point phonons, permittivity and Born charges with their ground state (16 atoms, 32 k-points, further k-points of its own for the field's response): 38 s on 16 vCPUs (AMD EPYC).", "r²SCAN DFPT Γ-point phonons with their ground state (16 atoms, 192 k-points): 1.7 min on 16 vCPUs (AMD EPYC).", "r²SCAN DFPT Raman tensors and χ⁽²⁾ with their ground state (16 atoms, 18 k-points, 48-point k-mesh for the density and further k-points of its own for the field's response): 1.8 min on 16 vCPUs (AMD EPYC).", "Together these used 66 vCPU-minutes."]}}